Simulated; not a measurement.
{"material": "Mg₂Cu on SiGe(110)", "family": "metallic compounds on silicon and germanium", "design": {"semiconductor": "SiGe", "face": "(110)", "contact": "Mg2Cu"}, "name": "Mg₂Cu on SiGe(110)", "semiconductor": "SiGe", "semiconductor_face": "(110)", "contact": "Mg2Cu", "contact_structure": "relaxed from COD 1525235", "contact_space_group": "Fddd", "spin": "none, so any magnetic order is left out", "terminating_element": null, "segregated_element": null, "method": "Periodic cells of alternating semiconductor and contact, each with two interfaces and its own orientation of the contact, which takes the strain. The learned potential PET-MAD chose each cell's endings and arrangement. Our DFT code then relaxed all but the semiconductor's middle in r²SCAN (PAW, 480 eV). A barrier joins r²SCAN's Fermi level to the bulk's HSE06 band edges through the electrostatic potential in that middle, with spin–orbit coupling in the valence edge. It and the interface energy are means of the cell's two interfaces. The interface energy is against the bulk semiconductor and the strained contact, whose strain energy is the learned potential's, at the chemical potentials given, which are in the middle of any range that is left free, and against the pure element for any added atoms. That with no reservoir has each cell at the potentials that favour it least, of those that the two crystals allow. A relaxation has settled once its forces are under 0.12 eV/Å and the next step promises under 0.03 eV, or once they are under 0.35 eV/Å and two steps have gained under 0.03 eV.", "check_against_measurements": {"summary": "This method failed its comparison with measurements on such contacts. Against published barriers of 12 compound contacts on Si and Ge, half of them sputtered nitrides and most with one reading, it was 0.30 eV off (root mean square). The difference between two contacts was 0.36 eV off, which is worse than the 0.26 eV of predicting none, and had the right sign in only 7 of 18 pairs that differ by 0.2 eV or more. Three of the nitrides, including the worst miss, had an amorphous layer at the interface, which the calculation lacks, but it fails without them too. SiGe and interface energies are unchecked. So these values are this method's, and aren't known to be a real contact's.", "properties": {}}, "notes": ["with one cell, the barrier is that of the arrangement found, and another search could give a different one", "every interface is clean and at 0 K; the search lets the outer 3 to 4 Å of each crystal mix, which for a reactive metal can take up most or all of the contact, as that may be only 11 Å thick", "the search is short and can miss the lowest arrangement, and the barriers have no image lowering or band bending", "the k-mesh is shifted to leave out the zone's centre, so states at a band's very edge aren't sampled; a negative barrier means that the Fermi level lies in the band, and its size is rough", "VASP supplied the band edges' small steps from the k-mesh to the true extrema, and the spin–orbit shift", "SiGe is an ordered crystal, which stands for the alloy with equal parts"], "electron_barrier_eV": 0.67, "hole_barrier_eV": 0.36, "hse06_band_gap_eV": 1.03, "interface_energy_J_per_m2": 0.64, "interface_energy_with_no_reservoir_J_per_m2": 0.64, "values_are": "means over the cells", "cells_without_a_result": 0, "barrier_standard_error_eV": 0.14, "barrier_standard_error_is": "from the 0.14 eV by which such a contact's cells usually scatter", "chemical_potentials_against_the_elements_eV": {"Si": 0.01, "Ge": 0.01, "Mg": -0.07, "Cu": -0.15}, "cells": [{"contact_face": "(011)", "contact_strains_percent": [6.1, -3.4], "area_angstrom2": 108.7, "formula": "Cu32Ge68Mg65Si65", "electron_barrier_eV": 0.67, "hole_barrier_eV": 0.36, "interface_energy_J_per_m2": 0.64, "k_mesh": [6, 2, 1], "largest_force_eV_per_angstrom": 0.043, "relaxation_settled": true, "thickest_mixed_layer_angstrom": 0.4, "contact_atoms": 97, "contact_atoms_over_3.6_angstrom_from_the_semiconductors": 69, "structure_from_the_learned_potential": {"lattice_angstrom": [[0.0, 5.545, 0.0], [-19.603, 0.0, 0.0], [5.966, 0.205, 42.248]], "species": ["Mg", "Mg", "Mg", "Mg", "Cu", "Cu", "Cu", "Cu", "Mg", "Mg", "Mg", "Mg", "Mg", "Mg", "Mg", "Mg", "Cu", "Cu", "Cu", "Cu", "Mg", "Mg", "Mg", "Mg", "Ge", "Ge", "Ge", "Si", "Si", "Si", "Si", "Ge", "Ge", "Ge", "Ge", "Si", "Si", "Ge", "Ge", "Ge", "Ge", "Si", "Si", "Si", "Si", "Ge", "Si", "Ge", "Si", "Si", "Si", "Ge", "Ge", "Ge", "Si", "Ge", "Si", "Si", "Si", "Si", "Si", "Ge", "Ge", "Ge", "Ge", "Ge", "Si", "Si", "Si", "Si", "Si", "Ge", "Ge", "Ge", "Ge", "Ge", "Si", "Si", "Si", "Si", "Si", "Ge", "Ge", "Ge", "Ge", "Ge", "Si", "Si", "Si", "Si", "Si", "Ge", "Ge", "Ge", "Ge", "Ge", "Si", "Si", "Si", "Si", "Si", "Ge", "Ge", "Ge", "Ge", "Ge", "Si", "Si", "Si", "Si", "Si", "Ge", "Ge", "Ge", "Ge", "Ge", "Si", "Si", "Si", "Si", "Si", "Ge", "Ge", "Ge", "Ge", "Ge", "Ge", "Si", "Ge", "Ge", "Ge", "Ge", "Si", "Si", "Si", "Si", "Ge", "Si", "Si", "Si", "Si", "Ge", "Ge", "Ge", "Ge", "Si", "Si", "Ge", "Ge", "Ge", "Ge", "Si", "Si", "Si", "Si", "Ge", "Mg", "Ge", "Mg", "Mg", "Mg", "Mg", "Cu", "Cu", "Cu", "Cu", "Mg", "Mg", "Mg", "Mg", "Mg", "Mg", "Mg", "Mg", "Cu", "Cu", "Cu", "Cu", "Mg", "Mg", "Mg", "Mg", "Mg", "Mg", "Mg", "Mg", "Cu", "Cu", "Cu", "Cu", "Mg", "Mg", "Mg", "Mg", "Mg", "Mg", "Mg", "Mg", "Cu", "Cu", "Cu", "Cu", "Mg", "Mg", "Mg", "Mg", "Mg", "Mg", "Mg", "Mg", "Cu", "Cu", "Cu", "Cu", "Mg", "Mg", "Mg", "Mg", "Mg", "Mg", "Mg", "Mg", "Cu", "Cu", "Cu", "Cu", "Mg", "Mg", "Mg", "Mg"], "cartesian_positions_angstrom": [[-18.187, 3.416, -16.412], [-13.294, 2.063, -16.417], [-3.485, 2.127, -16.272], [-8.43, 3.624, -16.326], [-9.139, 0.772, -16.168], [-18.896, 0.71, -16.14], [-13.945, 4.849, -16.09], [-4.122, 4.936, -16.01], [-16.218, 0.644, -15.94], [-11.35, 4.92, -15.857], [-6.452, 0.93, -15.775], [-1.487, 4.852, -15.75], [-10.736, 2.182, -14.588], [-15.555, 3.423, -14.436], [-0.805, 2.086, -14.337], [-5.845, 3.762, -14.245], [-17.779, 1.935, -14.177], [-12.941, 3.479, -14.174], [-3.124, 3.539, -14.055], [-8.29, 2.198, -14.038], [-18.466, 4.929, -13.875], [-9.126, 5.165, -13.728], [-13.319, 0.635, -13.704], [-3.737, 0.681, -13.578], [-15.989, 0.589, -13.258], [-6.546, 0.827, -13.096], [-11.638, 4.315, -12.09], [-9.61, 2.81, -12.056], [-13.741, 2.893, -12.035], [-2.026, 2.614, -11.911], [-17.709, 2.642, -11.929], [-3.947, 4.06, -11.772], [-0.114, 4.093, -11.776], [-15.826, 4.185, -11.633], [-7.638, 4.266, -11.614], [-5.891, 2.621, -11.563], [-11.722, 5.596, -10.009], [-13.694, 1.458, -9.988], [-9.764, 1.48, -9.945], [-1.971, 1.315, -9.856], [-17.682, 1.363, -9.854], [-0.017, 5.469, -9.82], [-3.923, 5.468, -9.791], [-15.675, 5.607, -9.748], [-7.844, 0.051, -9.666], [-5.848, 1.338, -9.579], [-13.688, 2.785, -7.943], [-11.756, 4.231, -7.963], [-1.949, 2.721, -7.874], [-9.832, 2.786, -7.909], [-17.645, 2.763, -7.887], [-0.006, 4.14, -7.833], [-15.663, 4.156, -7.839], [-3.887, 4.13, -7.803], [-5.87, 2.798, -7.727], [-7.866, 4.148, -7.776], [-11.769, -0.009, -5.921], [-7.87, 0.017, -5.853], [-3.901, 0.0, -5.869], [0.01, -0.008, -5.881], [-15.666, 0.004, -5.883], [-13.706, 1.41, -5.929], [-9.83, 1.408, -5.913], [-5.879, 1.361, -5.833], [-1.943, 1.381, -5.882], [-17.632, 1.388, -5.901], [-9.802, 2.772, -3.921], [-5.881, 2.772, -3.921], [-1.96, 2.772, -3.921], [-17.643, 2.772, -3.921], [-13.722, 2.772, -3.921], [-11.762, 4.158, -3.921], [-7.841, 4.158, -3.921], [-3.921, 4.158, -3.921], [0.0, 4.158, -3.921], [-15.682, 4.158, -3.921], [-7.841, 0.0, -1.96], [-3.921, 0.0, -1.96], [0.0, 0.0, -1.96], [-15.682, 0.0, -1.96], [-11.762, 0.0, -1.96], [-9.802, 1.386, -1.96], [-5.881, 1.386, -1.96], [-1.96, 1.386, -1.96], [-17.643, 1.386, -1.96], [-13.722, 1.386, -1.96], [-5.881, 2.772, 0.0], [-1.96, 2.772, 0.0], [-17.643, 2.772, 0.0], [-13.722, 2.772, 0.0], [-9.802, 2.772, 0.0], [-7.841, 4.158, 0.0], [-3.921, 4.158, 0.0], [0.0, 4.158, 0.0], [-15.682, 4.158, 0.0], [-11.762, 4.158, 0.0], [-3.921, 0.0, 1.96], [0.0, 0.0, 1.96], [-15.682, 0.0, 1.96], [-11.762, 0.0, 1.96], [-7.841, 0.0, 1.96], [-5.881, 1.386, 1.96], [-1.96, 1.386, 1.96], [-17.643, 1.386, 1.96], [-13.722, 1.386, 1.96], [-9.802, 1.386, 1.96], [-1.96, 2.772, 3.921], [-17.643, 2.772, 3.921], [-13.722, 2.772, 3.921], [-9.802, 2.772, 3.921], [-5.881, 2.772, 3.921], [-3.921, 4.158, 3.921], [0.0, 4.158, 3.921], [-15.682, 4.158, 3.921], [-11.762, 4.158, 3.921], [-7.841, 4.158, 3.921], [-0.001, -0.012, 5.919], [-15.697, 0.001, 5.885], [-11.772, -0.006, 5.88], [-7.859, 0.003, 5.872], [-3.898, 0.011, 5.861], [-1.938, 1.403, 5.913], [-17.658, 1.399, 5.914], [-13.731, 1.386, 5.899], [-9.814, 1.384, 5.884], [-5.881, 1.366, 5.84], [-3.898, 4.146, 7.794], [-5.897, 2.803, 7.738], [-15.698, 4.143, 7.836], [-11.757, 4.138, 7.829], [-7.871, 4.15, 7.82], [-19.614, 4.201, 7.944], [-9.808, 2.738, 7.869], [-13.724, 2.755, 7.886], [-17.677, 2.772, 7.912], [-1.94, 2.764, 7.918], [-5.909, 1.358, 9.605], [-3.927, 5.586, 9.695], [-15.7, 5.558, 9.778], [-11.737, 5.488, 9.8], [-7.85, 5.504, 9.808], [-13.687, 1.349, 9.855], [-9.799, 1.356, 9.857], [-17.681, 1.416, 9.921], [-1.989, 1.436, 9.95], [-0.035, 5.543, 9.992], [-5.889, 2.684, 11.568], [-4.087, 4.262, 11.66], [-15.564, 4.148, 11.702], [-11.638, 4.173, 11.796], [-7.834, 4.114, 11.798], [-13.584, 2.709, 11.891], [-9.749, 2.655, 11.922], [-17.615, 2.786, 11.996], [-2.149, 2.772, 12.051], [-0.108, 4.226, 12.066], [-15.573, 1.073, 12.774], [-5.348, 0.947, 13.152], [-8.146, 0.822, 13.584], [-2.773, 5.378, 13.756], [-18.38, 0.757, 13.756], [-12.992, 5.182, 13.795], [-3.616, 2.393, 14.032], [-8.726, 3.719, 14.068], [-18.542, 3.682, 14.168], [-13.683, 2.163, 14.193], [-6.02, 3.914, 14.257], [-11.051, 2.299, 14.352], [-15.896, 3.763, 14.465], [-1.182, 2.396, 14.668], [-10.387, 5.06, 15.752], [-5.432, 1.105, 15.816], [-15.318, 0.96, 15.858], [-0.562, 5.108, 15.92], [-17.548, 5.08, 16.087], [-7.753, 5.116, 16.028], [-12.619, 0.92, 16.098], [-2.768, 0.964, 16.228], [-3.461, 3.811, 16.354], [-8.39, 2.306, 16.286], [-18.198, 2.272, 16.401], [-13.313, 3.695, 16.382], [-16.012, 3.709, 17.841], [-6.192, 3.732, 17.752], [-11.072, 2.322, 17.789], [-1.287, 2.396, 17.913], [-6.856, 0.971, 18.058], [-16.653, 0.944, 18.152], [-1.923, 5.122, 18.221], [-11.743, 5.08, 18.094], [-18.87, 5.079, 18.554], [-9.088, 5.075, 18.45], [-4.198, 0.975, 18.503], [-13.985, 0.957, 18.501], [-3.606, 3.744, 19.771], [-13.416, 3.728, 19.754], [-18.311, 2.309, 19.814], [-8.515, 2.306, 19.719], [-15.667, 2.319, 20.145], [-5.88, 2.356, 20.087], [-0.948, 3.747, 20.202], [-10.769, 3.71, 20.091], [-6.53, 5.127, 20.372], [-16.331, 5.097, 20.456], [-11.428, 0.928, 20.4], [-1.605, 0.968, 20.496], [-14.104, 0.922, 21.826], [-4.323, 0.966, 21.791], [-9.208, 5.089, 21.784], [-18.995, 5.135, 21.903], [-4.978, 3.747, 22.084], [-14.768, 3.71, 22.137], [-0.048, 2.361, 22.193], [-9.866, 2.317, 22.088], [-17.016, 2.306, 22.532], [-7.221, 2.308, 22.449], [-2.319, 3.756, 22.518], [-12.119, 3.726, 22.469], [-1.729, 0.98, 23.79], [-11.557, 0.957, 23.705], [-16.437, 5.077, 23.803], [-6.657, 5.079, 23.718], [-13.786, 5.07, 24.138], [-4.009, 5.132, 24.078], [-18.668, 0.983, 24.221], [-8.883, 0.93, 24.083], [-4.634, 2.399, 24.373], [-14.477, 2.317, 24.43], [-9.521, 3.69, 24.403], [-19.329, 3.746, 24.522]]}, "structure_relaxed_in_r2scan": {"lattice_angstrom": [[0.0, 5.545, 0.0], [-19.603, 0.0, 0.0], [5.934, 0.249, 42.401]], "species": ["Mg", "Mg", "Mg", "Mg", "Cu", "Cu", "Cu", "Cu", "Mg", "Mg", "Mg", "Mg", "Mg", "Mg", "Mg", "Mg", "Cu", "Cu", "Cu", "Cu", "Mg", "Mg", "Mg", "Mg", "Ge", "Ge", "Ge", "Si", "Si", "Si", "Si", "Ge", "Ge", "Ge", "Ge", "Si", "Si", "Ge", "Ge", "Ge", "Ge", "Si", "Si", "Si", "Si", "Ge", "Si", "Ge", "Si", "Si", "Si", "Ge", "Ge", "Ge", "Si", "Ge", "Si", "Si", "Si", "Si", "Si", "Ge", "Ge", "Ge", "Ge", "Ge", "Si", "Si", "Si", "Si", "Si", "Ge", "Ge", "Ge", "Ge", "Ge", "Si", "Si", "Si", "Si", "Si", "Ge", "Ge", "Ge", "Ge", "Ge", "Si", "Si", "Si", "Si", "Si", "Ge", "Ge", "Ge", "Ge", "Ge", "Si", "Si", "Si", "Si", "Si", "Ge", "Ge", "Ge", "Ge", "Ge", "Si", "Si", "Si", "Si", "Si", "Ge", "Ge", "Ge", "Ge", "Ge", "Si", "Si", "Si", "Si", "Si", "Ge", "Ge", "Ge", "Ge", "Ge", "Ge", "Si", "Ge", "Ge", "Ge", "Ge", "Si", "Si", "Si", "Si", "Ge", "Si", "Si", "Si", "Si", "Ge", "Ge", "Ge", "Ge", "Si", "Si", "Ge", "Ge", "Ge", "Ge", "Si", "Si", "Si", "Si", "Ge", "Mg", "Ge", "Mg", "Mg", "Mg", "Mg", "Cu", "Cu", "Cu", "Cu", "Mg", "Mg", "Mg", "Mg", "Mg", "Mg", "Mg", "Mg", "Cu", "Cu", "Cu", "Cu", "Mg", "Mg", "Mg", "Mg", "Mg", "Mg", "Mg", "Mg", "Cu", "Cu", "Cu", "Cu", "Mg", "Mg", "Mg", "Mg", "Mg", "Mg", "Mg", "Mg", "Cu", "Cu", "Cu", "Cu", "Mg", "Mg", "Mg", "Mg", "Mg", "Mg", "Mg", "Mg", "Cu", "Cu", "Cu", "Cu", "Mg", "Mg", "Mg", "Mg", "Mg", "Mg", "Mg", "Mg", "Cu", "Cu", "Cu", "Cu", "Mg", "Mg", "Mg", "Mg"], "cartesian_positions_angstrom": [[-18.192, 3.388, -16.411], [-13.284, 2.04, -16.427], [-3.482, 2.081, -16.268], [-8.417, 3.593, -16.345], [-9.172, 0.732, -16.205], [-18.946, 0.691, -16.164], [-14.0, 4.837, -16.089], [-4.154, 4.899, -16.039], [-16.244, 0.653, -15.933], [-11.384, 4.905, -15.894], [-6.474, 0.905, -15.773], [-1.505, 4.819, -15.777], [-10.747, 2.166, -14.597], [-15.578, 3.421, -14.402], [-0.839, 2.056, -14.322], [-5.865, 3.754, -14.229], [-17.817, 1.949, -14.168], [-12.952, 3.463, -14.177], [-3.138, 3.529, -14.06], [-8.312, 2.185, -14.017], [-18.482, 4.926, -13.853], [-9.135, 5.163, -13.73], [-13.375, 0.631, -13.662], [-3.784, 0.652, -13.544], [-16.028, 0.609, -13.225], [-6.557, 0.823, -13.069], [-11.634, 4.341, -12.06], [-9.604, 2.846, -12.034], [-13.721, 2.911, -11.992], [-1.981, 2.633, -11.86], [-17.704, 2.641, -11.906], [-3.913, 4.053, -11.754], [-0.084, 4.108, -11.738], [-15.814, 4.171, -11.646], [-7.599, 4.298, -11.616], [-5.87, 2.628, -11.556], [-11.718, 5.606, -9.975], [-13.695, 1.455, -9.972], [-9.76, 1.496, -9.932], [-1.964, 1.308, -9.838], [-17.668, 1.363, -9.834], [-0.004, 5.474, -9.784], [-3.916, 5.465, -9.77], [-15.673, 5.594, -9.751], [-7.834, 0.067, -9.658], [-5.839, 1.346, -9.573], [-13.685, 2.789, -7.931], [-11.754, 4.233, -7.944], [-1.95, 2.725, -7.866], [-9.824, 2.8, -7.895], [-17.639, 2.773, -7.876], [-0.005, 4.136, -7.816], [-15.659, 4.156, -7.835], [-3.886, 4.131, -7.791], [-5.864, 2.806, -7.72], [-7.858, 4.151, -7.774], [-11.765, -0.003, -5.912], [-7.864, 0.02, -5.853], [-3.898, 0.005, -5.864], [0.011, -0.007, -5.874], [-15.662, 0.006, -5.883], [-13.704, 1.411, -5.925], [-9.825, 1.407, -5.911], [-5.878, 1.362, -5.833], [-1.943, 1.381, -5.878], [-17.63, 1.387, -5.898], [-9.802, 2.772, -3.921], [-5.881, 2.772, -3.921], [-1.96, 2.772, -3.921], [-17.643, 2.772, -3.921], [-13.722, 2.772, -3.921], [-11.762, 4.158, -3.921], [-7.841, 4.158, -3.921], [-3.921, 4.158, -3.921], [0.0, 4.158, -3.921], [-15.682, 4.158, -3.921], [-7.841, 0.0, -1.96], [-3.921, 0.0, -1.96], [0.0, 0.0, -1.96], [-15.682, 0.0, -1.96], [-11.762, 0.0, -1.96], [-9.802, 1.386, -1.96], [-5.881, 1.386, -1.96], [-1.96, 1.386, -1.96], [-17.643, 1.386, -1.96], [-13.722, 1.386, -1.96], [-5.881, 2.772, 0.0], [-1.96, 2.772, 0.0], [-17.643, 2.772, 0.0], [-13.722, 2.772, 0.0], [-9.802, 2.772, 0.0], [-7.841, 4.158, 0.0], [-3.921, 4.158, 0.0], [0.0, 4.158, 0.0], [-15.682, 4.158, 0.0], [-11.762, 4.158, 0.0], [-3.921, 0.0, 1.96], [0.0, 0.0, 1.96], [-15.682, 0.0, 1.96], [-11.762, 0.0, 1.96], [-7.841, 0.0, 1.96], [-5.881, 1.386, 1.96], [-1.96, 1.386, 1.96], [-17.643, 1.386, 1.96], [-13.722, 1.386, 1.96], [-9.802, 1.386, 1.96], [-1.96, 2.772, 3.921], [-17.643, 2.772, 3.921], [-13.722, 2.772, 3.921], [-9.802, 2.772, 3.921], [-5.881, 2.772, 3.921], [-3.921, 4.158, 3.921], [0.0, 4.158, 3.921], [-15.682, 4.158, 3.921], [-11.762, 4.158, 3.921], [-7.841, 4.158, 3.921], [-0.005, -0.008, 5.904], [-15.698, 0.002, 5.873], [-11.77, -0.008, 5.874], [-7.858, 0.006, 5.864], [-3.901, 0.012, 5.859], [-1.945, 1.401, 5.908], [-17.662, 1.392, 5.898], [-13.732, 1.38, 5.887], [-9.815, 1.38, 5.875], [-5.882, 1.366, 5.837], [-3.904, 4.149, 7.79], [-5.897, 2.807, 7.727], [-15.702, 4.132, 7.806], [-11.761, 4.127, 7.81], [-7.87, 4.146, 7.8], [-19.618, 4.197, 7.913], [-9.808, 2.741, 7.847], [-13.728, 2.754, 7.861], [-17.678, 2.773, 7.876], [-1.946, 2.775, 7.899], [-5.915, 1.367, 9.595], [-3.931, 5.602, 9.684], [-15.702, 5.536, 9.735], [-11.751, 5.48, 9.766], [-7.852, 5.503, 9.772], [-13.705, 1.334, 9.816], [-9.809, 1.337, 9.812], [-17.673, 1.404, 9.867], [-1.988, 1.453, 9.934], [-0.031, 5.551, 9.937], [-5.914, 2.696, 11.558], [-4.13, 4.296, 11.659], [-15.584, 4.121, 11.663], [-11.657, 4.158, 11.754], [-7.87, 4.113, 11.761], [-13.593, 2.709, 11.818], [-9.77, 2.646, 11.85], [-17.628, 2.773, 11.912], [-2.147, 2.812, 12.014], [-0.089, 4.238, 12.005], [-15.56, 1.062, 12.712], [-5.313, 0.928, 13.09], [-8.105, 0.817, 13.505], [-2.768, 5.387, 13.751], [-18.321, 0.76, 13.721], [-12.927, 5.218, 13.75], [-3.601, 2.398, 13.983], [-8.708, 3.754, 14.069], [-18.531, 3.683, 14.144], [-13.66, 2.177, 14.146], [-5.997, 3.94, 14.218], [-11.011, 2.298, 14.3], [-15.868, 3.796, 14.412], [-1.17, 2.392, 14.657], [-10.359, 5.058, 15.739], [-5.401, 1.12, 15.776], [-15.313, 0.991, 15.813], [-0.531, 5.116, 15.923], [-17.5, 5.084, 16.071], [-7.706, 5.121, 16.024], [-12.566, 0.937, 16.077], [-2.734, 0.944, 16.241], [-3.467, 3.795, 16.335], [-8.378, 2.29, 16.25], [-18.205, 2.273, 16.394], [-13.313, 3.704, 16.358], [-15.988, 3.705, 17.83], [-6.177, 3.708, 17.759], [-11.027, 2.351, 17.79], [-1.265, 2.411, 17.926], [-6.862, 0.97, 18.059], [-16.656, 0.95, 18.155], [-1.924, 5.111, 18.251], [-11.748, 5.09, 18.088], [-18.858, 5.055, 18.553], [-9.082, 5.061, 18.466], [-4.196, 0.982, 18.504], [-13.974, 0.989, 18.473], [-3.594, 3.744, 19.82], [-13.409, 3.764, 19.789], [-18.306, 2.292, 19.852], [-8.502, 2.299, 19.761], [-15.644, 2.316, 20.154], [-5.86, 2.351, 20.136], [-0.923, 3.748, 20.238], [-10.744, 3.714, 20.127], [-6.551, 5.129, 20.391], [-16.357, 5.097, 20.492], [-11.444, 0.93, 20.431], [-1.634, 0.96, 20.531], [-14.098, 0.924, 21.88], [-4.313, 0.945, 21.844], [-9.192, 5.106, 21.85], [-18.997, 5.138, 21.973], [-5.02, 3.742, 22.134], [-14.802, 3.697, 22.179], [-0.083, 2.355, 22.244], [-9.905, 2.329, 22.159], [-17.038, 2.292, 22.577], [-7.251, 2.288, 22.503], [-2.343, 3.767, 22.556], [-12.144, 3.766, 22.503], [-1.755, 0.988, 23.897], [-11.587, 0.998, 23.819], [-16.456, 5.048, 23.879], [-6.683, 5.064, 23.801], [-13.792, 5.075, 24.236], [-4.029, 5.124, 24.16], [-18.679, 0.979, 24.322], [-8.897, 0.942, 24.197], [-4.676, 2.41, 24.45], [-14.538, 2.348, 24.522], [-9.575, 3.695, 24.515], [-19.364, 3.73, 24.61]]}}], "run_times": ["structure search with the learned potential PET-MAD (230 atoms): 1,137 s on 16 vCPUs (AMD EPYC).", "r²SCAN relaxation in our DFT code (230 atoms): 976 s on 16 vCPUs (Intel Xeon).", "r²SCAN single point in our DFT code (230 atoms): 849 s on 60 vCPUs (AMD EPYC)."]}